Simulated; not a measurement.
{"formula": "Ti3Ni", "space_group": "Pm-3n", "property": "relaxed structure and formation energy", "method": {"name": "r²SCAN", "program": "our DFT code", "known_error": "On alloys and other crystals with few anions or none in our tests, it missed measured formation enthalpies by 0.05 eV per atom and volumes by 1.5% on average. Its competing phases and elements may have used any of our builds. Put on one zero, their energies agreed within 0.13 meV per atom in nine of ten, but about one magnetic run in fifty ended in another state."}, "notes": ["A learned potential took the relaxation's first steps, and DFT finished it. No distortion of lower symmetry was looked for, except any that an order of spins or orbitals brings, so the crystal may be unstable against one.", "The hull is built from a list of measured and predicted phases of these elements, in the same method. Most of those were relaxed by a learned potential and then loosely by DFT, which in a few left the potential's cell as it was.", "In our tests the cohesive energies of 22 transition metals missed by 0.4 eV per atom on average, and a compound carries its elements' errors in proportion.", "The states at the Fermi level are averaged over about 0.1 eV.", "The formation energy is relative to ω-Ti (lower in r²SCAN than its usual form) and ferromagnetic fcc Ni."], "caution": "Some of these results are doubtful; see the notes after them.", "structure": {"cell": {"a": 4.926}, "sites": [["Ti", "6c", 0.25, 0, 0.5], ["Ni", "2a", 0, 0, 0]], "relaxed_in": "r²SCAN", "before_relaxation": {"source": "a calculated one from the Alexandria database", "space_group": "Pm-3n", "cell": {"a": 4.943}, "sites": [["Ti", "6c", 0.25, 0, 0.5], ["Ni", "2a", 0, 0, 0]]}}, "values": {"formation_energy_eV_per_atom": -0.179, "energy_above_hull_meV_per_atom": 31, "cohesive_energy_eV_per_atom": 4.86, "band_gap_eV": 0.0, "states_at_fermi_level_per_eV_per_atom": 0.88, "unenhanced_sommerfeld_coefficient_mJ_per_K2_per_mol_of_atoms": 2.07, "density_g_per_cm3": 5.62, "volume_Å3_per_atom": 14.94, "magnetic_order": "antiferromagnetic", "kind_of_order_is_decided_in_this_method": false, "net_moment_μB_per_formula_unit": 0.0, "dimensions_of_bonding": 3, "is_polar": false, "nearest_neighbours_Å": {"Ti–Ti": 2.46, "Ti–Ni": 2.75}, "neighbours": {"Ti": "10 Ti (2 at 2.46 and 8 at 3.02 Å) and 4 Ni at 2.75 Å", "Ni": "12 Ti at 2.75 Å [icosahedron]"}, "lowest_mixture_of_other_formulas": [{"formula": "Ti2Ni", "space_group": "Fd-3m", "share_of_atoms": 0.75, "formation_energy_eV_per_atom": -0.28, "structure_is_from": "the Materials Project"}, {"formula": "Ti", "share_of_atoms": 0.25}], "energy_above_that_mixture_meV_per_atom": 31}, "repeats": [{"of": "relaxation and ground state", "report": ["VASP relaxed Ti₃Ni again in r²SCAN, from our DFT code's structure but with its own starting spins, with VASP's own PAW files and energies of the elements. Our DFT code's values are in brackets.", "It has space group Pm-3n, with a = 4.925 Å (4.926 Å).", "Formation energy: −0.182 eV per atom (−0.179).", "Volume: 14.93 Å³ per atom (14.94).", "Net moment: 0.00 μB per formula unit (0.00).", "Largest site moment: 0.37 μB (0.37).", "Magnetism: undecided, since the lowest states are too close to rank with confidence. One has a net moment of 1.0 μB per formula unit, and the results here are for another, which is antiferromagnetic, with no net moment. Spins are opposed in 1/3 of the Ti–Ti pairs at 2.46 Å and in 2/3 at 3.02 Å. The moments within atomic spheres, whose radii are about 0.4 of each atom's shortest bond and so grow with it, are Ti ±0.37 and ±0.27 μB. DFT often gives a metal weak moments that the real one lacks, so these may not be real.", "This is the lowest state found from ten collinear starts. On the structure relaxed from parallel spins, rougher runs with fewer k-points give the states these energies in meV per Ti, by the share of Ti–Ti pairs that are opposed: none at 2.46 Å and 2/3 at 3.02 Å, −2.0; half at 2.46 Å and half at 3.02 Å, −1.3; this order (1/3 at 2.46 Å and 2/3 at 3.02 Å), −1.3; parallel, 0. With each relaxed and with the full k-points, this state lies 2.3 meV per Ti below parallel spins. The order that is lowest in the list has no final run to set against this one, so the pattern of the opposed spins is in doubt. The list leaves out further states, from +0.5 up.", "This order strains the crystal by up to 1.1%, which is averaged out in the structure above.", "VASP gave no result for the bands, so that hasn't been repeated."], "run_times": {"this_calculation": ["The learned potential PET-OMat, finite-difference Hessian to precondition DFT's relaxation, 12 runs: from 9 s to 14 s (both of those: 16 atoms) on 4 vCPUs (AMD EPYC), summing to 2.3 min."]}}], "notes_on_the_results": {"notes": ["Learned potentials relaxed some other structures of this formula and put them higher, and DFT didn't calculate them. The nearest are in space groups P6_3/mmc and Pm-3m, and are estimated to lie about 130 and 135 meV per atom higher.", "The relaxed crystal is itself among the listed phases, one built by analogy with a form of Ti₃Pd.", "The magnetic order is undecided, since the lowest states are too close to rank with confidence. DFT often gives a metal weak moments that the real one lacks, so this one's may not be real.", "In its magnetic order, a distortion strains the crystal by up to 1.1%, which is averaged out in the structure that is given."]}, "run_times": {"relaxation_and_ground_state": ["The learned potential PET-OMat, first guess at the structure, which DFT may not use (8 atoms): 10 s on 4 vCPUs (AMD EPYC).", "Our DFT code, r²SCAN single point, 12 runs (8 atoms): from 9 s (5×5×5 k-mesh, spin-polarised) to 64 s (500 k-points, spin-polarised, light settings) on 4 vCPUs, summing to 4.8 min.", "Our DFT code, r²SCAN single point, 4 runs (16 atoms, spin-polarised, light settings): from 11 s (6×6×6 k-mesh) to 19 s (250 k-points) on 16 vCPUs (AMD EPYC), summing to 64 s.", "Our DFT code, r²SCAN relaxation, 9 runs (spin-polarised): from 9 s (8 atoms, 500 k-points, 4 steps) to 47 s (16 atoms, 160 k-points, 5 steps) on 16 vCPUs (AMD EPYC), summing to 4.0 min.", "Our DFT code, r²SCAN single point (8 atoms, 500 k-points, spin-polarised, light settings): 1.9 min on 4 vCPUs (AMD EPYC).", "Our DFT code, r²SCAN single point with band energies (16 atoms, 432 k-points, bands at 150 k-points, spin-polarised): 56 s on 16 vCPUs (AMD EPYC).", "Together these used 2.1 vCPU-hours."]}}